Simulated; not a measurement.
{"step": "cyclo[CCHCHCHCH]* → cyclo[CCCHCHCH]* + H*", "face": "Al₃Sc(111)", "about": "Part of a network of reactions for the thermal atomic layer deposition of Al3Sc on itself. The slab was cut from the crystal at rev-vdW-DF2's lattice (a = 4.094 Å), and is 7.3 Å thick, with its lowest 50% of atoms held and Al and Sc outermost. In rev-vdW-DF2 it had the lowest surface energy of 9 endings of 5 low-index faces that aren't polar, each in its smallest cell, at chemical potentials midway between those of the film's equilibria with its two neighbouring solids. In rev-vdW-DF2's tests of this slab with Cl, CO and an adatom, a finer k-mesh than the energies' moved an energy of adsorption by up to 0.03 eV (2.3%), a wider cell (where the site was the same) by 0.04 eV (2.8%), and more held layers by 0.11 eV (7.6%), where the percentages are of those energies' mean size.", "method": "Plane-wave PAW DFT in our DFT code. rev-vdW-DF2 made the structures and vibrations, from starts that learned potentials proposed, and r²SCAN+rVV10, optB88-vdW and RPBE are single points on those structures. optB88-vdW is close kin to rev-vdW-DF2, so their agreement shows little, and RPBE has no dispersion, so it binds large fragments too weakly. A star marks what is adsorbed. Each fragment is alone in its cell on a clean face, where a film that grows is crowded and rough. Energies are electronic, with no zero-point energy unless they say so. The slab is Al48Sc16, with its lowest 32 atoms held, in a cell of 1.16 nm² by 25 Å, with a dipole correction. Its k-mesh is 2×2 shifted for structures and 3×3 shifted for energies, which are extrapolated from a Gaussian smearing of 0.2 eV. Each energy had a search for lower electronic states. rev-vdW-DF2's also tested for a magnet, and the other methods have spin only where it found one. Wavenumbers are with the slab held still, so by the reduced mass the stretch of a bond to one of its atoms is too low, by up to about half where that atom is much the lighter. Reactants and products are each at their lowest found, and apart, from runs that aren't among those timed here. Atoms count as bonded within 1.22 times the sum of their covalent radii plus 0.1 Å, and hollows of different stacking aren't told apart.", "search": "The learned potential PET-MAD began 18 scans and 40 guesses with the bonds half made, and refined the lowest, which it also tried at 24 other places. Another learned potential climbed from 32 copies of the lowest tops. DFT tried 4 of the lowest paths, and a lower one may exist. Moves between sites and conformers are taken to be faster than the step. One calculator jumped between all these structures, which is the likely cause of any warning on its trajectory's energy.", "known_errors": ["Against 15 barriers of small molecules on Ru, Rh, Ir and NiAl, derived from measurements (three are those of functionals that match molecular beams, one of them RPBE), the mean absolute error was 0.41 eV (46% of the mean size) in rev-vdW-DF2, 0.50 (55%) in r²SCAN+rVV10, 0.35 (39%) in optB88-vdW and 0.16 (18%) in RPBE. On average rev-vdW-DF2 put the 7 from the gas 0.56 eV (77%) too low, the 5 splittings on the surface 0.29 eV (31%) too low and the 3 recombinations 0.28 eV (22%) too high. In rev-vdW-DF2, 29 differences between them of over 0.2 eV (0.87 on average) were 58% off, and 86% had the right sign. So rev-vdW-DF2 missed our pass mark (0.2 eV and 25%, with differences under 50% off and 85% right in sign). RPBE met it. Trends between faces are barely tested. No measured case had a halogen, a precursor or a large ligand, or was on Mo or a silicide.", "A random 162 steps were searched again on PET-MAD alone, about three times as hard and from another seed. In rev-vdW-DF2 its top was over 0.1 eV lower (about 14% of a typical barrier) in 24, and that much higher in 11. Only 10 of the lower ones were converged saddles that lead to the products, and those were at most 0.5 eV lower.", "As a test of the program alone, VASP made r²SCAN+rVV10 single points on the same structures for 1099 steps of smaller fragments without spin. Its barriers differed from our DFT code's by a mean 0.004 eV (0.6% of their mean size), and by at most 0.03."], "outcome": "The top is a saddle that was converged on DFT's forces, with a negative curvature along its mode. DFT relaxations from its two sides gave the structures before and after it. Those could stop at 0.05 eV/Å, so either may be a shelf and no true minimum.", "top_above_the_reactants_eV": {"rev-vdW-DF2": 1.28, "r²SCAN+rVV10": 1.32, "optB88-vdW": 1.3, "RPBE": 1.38, "range": "0.10 eV, 8% of their mean size (0.04 eV without RPBE)"}, "reaction_energy_eV": {"rev-vdW-DF2": -0.12, "r²SCAN+rVV10": -0.16, "optB88-vdW": -0.16, "RPBE": 0.02, "range": "0.18 eV, 157% of their mean size (0.04 eV without RPBE)", "signs": "too near zero to tell"}, "rates": {"about": "By transition-state theory, at kT/h over the highest in free energy of the top and the two sides, with no tunnelling, diffusion or count of equivalent paths. Where two fragments meet, a constant is per site, and is to be multiplied by both coverages. The adsorbate's atoms vibrate harmonically on a rigid slab, with imaginary modes and those under 50 cm⁻¹ raised to that, which understates the entropy of what is loosely bound.", "°C": [200, 300, 400], "forward": {"rev-vdW-DF2_zero_point_change_to_the_top_eV": -0.18, "rev-vdW-DF2_prefactor_over_the_top_at_300_°C_per_s": "4.9e+12", "log10_rate_constant_per_s": {"rev-vdW-DF2": [0.8, 3.0, 4.5], "r²SCAN+rVV10": [0.5, 2.7, 4.2], "optB88-vdW": [0.7, 2.8, 4.3], "RPBE": [-0.2, 2.1, 3.8], "range": [1.0, 0.9, 0.7], "range_without_RPBE": [0.3, 0.3, 0.3]}}, "backward": {"rev-vdW-DF2_zero_point_change_to_the_top_eV": -0.05, "rev-vdW-DF2_prefactor_over_the_top_at_300_°C_per_s": "1.4e+13", "log10_rate_constant_per_s": {"rev-vdW-DF2": [-1.3, 1.3, 3.1], "r²SCAN+rVV10": [-2.1, 0.6, 2.5], "optB88-vdW": [-1.9, 0.8, 2.6], "RPBE": [-0.8, 1.7, 3.4], "range": [1.3, 1.1, 0.9], "range_without_RPBE": [0.8, 0.7, 0.6]}}}, "in_rev-vdW-DF2": {"apart": {"cyclo[CCHCHCHCH]*": "C to 1 Al and 1 Sc; C to 1 Sc (×4)", "cyclo[CCCHCHCH]*": "C to 1 Al and 1 Sc (×2); C to 1 Sc (×3)", "H*": "H to 2 Al and 1 Sc"}, "along_the_path": {"before": {"eV_against_the_top_on_the_structures_mesh": -1.27, "parting_C8–H9_Å": 1.1, "bonded": "C to 1 Al and 1 Sc; C to 1 Sc (×4)"}, "top": {"eV_against_the_top_on_the_structures_mesh": 0.0, "parting_C8–H9_Å": 1.64, "bonded": "C to 1 Al and 1 Sc (×2); C to 1 Sc (×3); H to 1 Al"}, "after": {"eV_against_the_top_on_the_structures_mesh": -1.27, "parting_C8–H9_Å": 2.86, "bonded": "C to 1 Al and 1 Sc (×2); C to 1 Sc (×3); H to 2 Al and 1 Sc"}}, "at_the_top": {"bonds_to_the_slab_Å": {"C1–Al(s)": [1.96], "C1–Sc(s)": [2.34], "C2–Sc(s)": [2.51], "C4–Sc(s)": [2.63], "C6–Sc(s)": [2.55], "C8–Al(s)": [2.04], "C8–Sc(s)": [2.35], "H9–Al(s)": [1.77]}, "own_bonds_Å": {"C1–C2": 1.43, "C2–H3": 1.09, "C2–C4": 1.42, "C4–H5": 1.09, "C4–C6": 1.42, "C6–H7": 1.09, "C1–C8": 1.45, "C6–C8": 1.44}, "bader_charge_e": -2.24, "bader_charges_e": {"C1": -0.81, "C2": -0.16, "H3": 0.03, "C4": -0.12, "H5": 0.05, "C6": -0.17, "H7": 0.03, "C8": -0.72, "H9": -0.38}, "work_function_eV": {"clean": 4.43, "with_it": 4.27}, "d_band_centre_of_the_bonded_atoms_when_clean_eV": 1.95, "largest_move_of_a_slab_atom_Å": 0.29, "wavenumbers_cm-1": "1348i 139 161 201 261 296 369 562 587 659 767 799 830 848 858 1003 1037 1081 1123 1195 1277 1328 1357 1375 3087 3090 3116", "structure_Å": "C1 0.00 0.00 1.51; C2 1.17 0.34 2.26; H3 1.98 -0.35 2.53; C4 1.09 1.69 2.68; H5 1.82 2.22 3.28; C6 -0.14 2.22 2.22; H7 -0.53 3.21 2.45; C8 -0.82 1.19 1.47; H9 -2.36 0.68 1.22; Sc(s) 1.03 1.52 0.05; Al(s) -0.36 -1.28 0.07; Al(s) -1.90 1.63 -0.20"}}, "run_times": ["a search for a fragment's poses with the learned potential PET-MAD (73 atoms): 649 s on 16 vCPUs (AMD EPYC).", "a search for a step's saddles with the learned potential PET-MAD (73 atoms): 1,049 s on 16 vCPUs (AMD EPYC).", "rev-vdW-DF2 search for a saddle and its ends in our DFT code, with the learned potential PET-MAD choosing the steps, 2 runs (73 atoms): 256 to 726 s each on 16 vCPUs (AMD EPYC).", "rev-vdW-DF2 relaxation of a slab in our DFT code (64 atoms): 17 s on 16 vCPUs (AMD EPYC).", "rev-vdW-DF2 single point on a slab in our DFT code, with a search for lower electronic states, 3 runs (64 to 73 atoms): 14 to 193 s each on 16 vCPUs (AMD EPYC).", "r²SCAN+rVV10 single point on a slab in our DFT code, with a search for lower electronic states, 2 runs (64 to 73 atoms): 59 to 98 s each on 16 vCPUs (AMD EPYC).", "optB88-vdW single point on a slab in our DFT code, with a search for lower electronic states, 2 runs (64 to 73 atoms): 23 to 38 s each on 16 vCPUs (AMD EPYC).", "RPBE single point on a slab in our DFT code, with a search for lower electronic states, 2 runs (64 to 73 atoms): 12 to 34 s each on 16 vCPUs (AMD EPYC).", "searches for saddles and their ends with a learned potential, and not DFT (73 atoms): 24 s on one shared H100.", "rev-vdW-DF2 force constants of an adsorbate by finite differences in our DFT code, 2 runs (73 atoms): 316 to 342 s each on 16 vCPUs (AMD EPYC)."]}